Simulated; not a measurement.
{"formula": "Sc3Ta2WC6", "space_group": "C2/m", "property": "orbital make-up of the electronic states", "method": {"name": "r²SCAN, with Löwdin's projections of the states", "program": "our DFT code", "known_error": "In our tests on 61 crystals, our DFT code and VASP agreed within 0.05 eV on a centre and 1 point on a share nine times in ten, but another choice of orbitals often changes a share by 10 to 60% of itself, and typically moves a centre by 0.1 eV, or by 0.3 for an early metal's d and 0.7 for a metal's p."}, "notes": ["Our DFT code projects the states on free atoms' orbitals, made orthogonal by Löwdin's method, and our own script averages over energy, so counts and shares are approximate.", "A shell's centre is the mean energy of the middle 80% of its filled states, over all its element's atoms, and its marks are the means around their 10% and 90% points. Its count includes its share of the bonds, so a formally empty shell has one too.", "Energies are from the Fermi level, and states are counted down to −17 eV. A shell may have gaps between its marks, so its centre is a mean and needn't be a level. Weight in a distant band can pull a mark far out, and the centre too.", "Densities of states are of both spins, and are converged to about 5%, except beside narrow peaks and in dips. Those at the Fermi level are averaged over about 0.1 eV, so beside a steep edge they take in its tail.", "The rest of the states lies in shells that aren't named, such as most elements' outer s, or in no orbital, as between the atoms. Most metals' empty p shells aren't projected on, so their neighbours' counts and shares take in part of that weight.", "The d shell of Sc is wide enough to take in part of the neighbours' states, so its weight in the filled states and at the Fermi level can be too high.", "These states are calculated without spin–orbit coupling, which would split Ta 5d and W 5d."], "structure": {"cell": {"a": 5.488, "b": 9.504, "c": 5.589, "beta": 109.1}, "sites": [["Sc", "2a", 0, 0, 0], ["Sc", "4g", 0, 0.3331, 0], ["Ta", "4h", 0, 0.1665, 0.5], ["W", "2d", 0, 0.5, 0.5], ["C", "4i", 0.248, 0, 0.7328], ["C", "8j", 0.2424, 0.3351, 0.7326]], "relaxed_in": "r²SCAN", "starting_structure": "a calculated one from the Alexandria database"}, "values": {"filled_shells": {"Sc 3d": {"electrons_per_atom": 1.8, "centre_eV": null, "lower_mark_eV": null, "upper_mark_eV": -1.3}, "Ta 5d": {"electrons_per_atom": 3.6, "centre_eV": null, "lower_mark_eV": null, "upper_mark_eV": -1.9}, "W 5d": {"electrons_per_atom": 4.4, "centre_eV": null, "lower_mark_eV": null, "upper_mark_eV": -1.9}, "C 2p": {"electrons_per_atom": 3.4, "centre_eV": -3.44, "lower_mark_eV": -5.5, "upper_mark_eV": -1.4}}, "states_at_the_fermi_level_per_eV_per_atom": 0.19, "mean_states_per_eV_per_atom_in_ranges_from_the_fermi_level": {"−1.5 to 0 eV": 0.21, "−0.3 to 0 eV": 0.16, "0 to 0.3 eV": 0.22, "0 to 1.5 eV": 0.28}, "shares_at_the_fermi_level_percent": {"C 2p": 39, "Sc 3d": 19, "Ta 5d": 19, "W 5d": 18, "the rest": 4}, "states_at_the_fermi_level_per_eV_per_atom_of_its_element": {"Sc 3d": 0.14, "Ta 5d": 0.21, "W 5d": 0.41, "C 2p": 0.15}}, "ground_state": {"method": "r²SCAN", "program": "our DFT code", "energy_above_hull_meV_per_atom": 0, "magnetic_order": "none"}, "notes_on_the_results": {"notes": ["Part of Sc 3d lies far down, among the s bands, which pull its lower mark down to −9.4 eV, and can pull its centre too, which comes out at −3.38 eV, so neither is given as a value.", "Part of Ta 5d lies far down, among the s bands, which pull its lower mark down to −10.9 eV, and can pull its centre too, which comes out at −4.63 eV, so neither is given as a value.", "Part of W 5d lies far down, among the s bands, which pull its lower mark down to −10.1 eV, and can pull its centre too, which comes out at −4.69 eV, so neither is given as a value.", "Within 1.5 eV of the Fermi level the density of states, per eV and atom and averaged over about 0.1 eV, is highest (0.45) at the lower end of that range. Within 1.5 eV of the Fermi level it is lowest (0.13) at −0.70 eV."]}, "run_times": {"this_property": ["Our DFT code, r²SCAN single point with density of states (12 atoms, 448 k-points, 2,925-point k-mesh for the density of states): 56 s on 16 vCPUs (AMD EPYC)."]}}